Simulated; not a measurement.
{"fragment": "SiHI2", "formula": "SiHI2", "covered_by": "N(CH3)2*, 6 in the cell, or 3.9 a nm²", "face": "NbSi₂(10-12)", "about": "Part of a network of reactions for the thermal atomic layer deposition of NbSi2 on itself. The slab was cut from the crystal at rev-vdW-DF2's lattice (a = 4.810, c = 6.607 Å), and is 7.6 Å thick, with its lowest 52% of atoms held and Si outermost. In rev-vdW-DF2 it had the lowest surface energy, by only 1 to 3%, of 24 endings of 6 low-index faces that aren't polar, each in its smallest cell, at chemical potentials midway between those of the film's equilibria with its two neighbouring solids. In rev-vdW-DF2's tests of this slab with Cl, CO and an adatom, a finer k-mesh than the energies' moved an energy of adsorption by up to 0.006 eV (0.5%), a wider cell (where the site was the same) by 0.01 eV (1.0%), and more held layers by 0.03 eV (2.5%), where the percentages are of those energies' mean size.", "method": "Plane-wave PAW DFT in our DFT code. rev-vdW-DF2 made the structures and vibrations, from starts that learned potentials proposed, and r²SCAN+rVV10, optB88-vdW and RPBE are single points on those structures. optB88-vdW is close kin to rev-vdW-DF2, so their agreement shows little. RPBE has no dispersion, so it binds large fragments too weakly, to the slab and to each other. A star marks what is adsorbed. Energies are electronic, with no zero-point energy unless they say so. PET-MAD ran with D3 dispersion. The slab is Nb27Si60, with its lowest 45 atoms held, in a cell of 1.53 nm² by 25 Å, with a dipole correction. Its k-mesh is 2×2 shifted for structures and 3×3 shifted for energies, which are extrapolated from a Gaussian smearing of 0.2 eV. Each energy had a search for lower electronic states. rev-vdW-DF2's also tested for a magnet, and the other methods have spin only where it found one. In a bond or a structure the slab's atoms are marked (s) and the layer's (l), and z is from the slab's highest atom under the layer alone. Atoms count as bonded within 1.22 times the sum of their covalent radii plus 0.1 Å, and hollows of different stacking aren't told apart. Wavenumbers are with the slab held still, so by the reduced mass the stretch of a bond to one of its atoms is too low, by up to about half where that atom is much the lighter. The layer is held still too, so the stretch of a heavy atom's bond to one of its light atoms can be several times too low. The layer's copies are spectators, and whatever the equation names is added to them. Every structure has that same count, which stay whole on the slab but are arranged anew, and its energy is taken against the layer alone, as its own search arranged it, which needn't be the lowest way. What is added can squeeze the spectators into the rest of a small cell, which can cost more than on a wide face at this coverage. Only a metal atom that is added, bare or in a complex, may bond to spectators, and not if one of its ligands is their like. Any other bond to one counts as another species, and so as another step. Whether such a layer would form, or last at a process's temperature, isn't tested here.", "the_layer_alone_in_rev-vdW-DF2": {"copies_by_their_bonds": {"N to 1 Nb and 1 Si": 3, "N to 1 Si": 3}}, "known_errors": ["Against 9 binding energies of H, O and small molecules on Ru, Rh and Ir, derived from measurements, the mean absolute error was 0.33 eV (29% of the mean size) in rev-vdW-DF2, 0.49 (43%) in r²SCAN+rVV10, 0.33 (29%) in optB88-vdW and 0.29 (25%) in RPBE. In rev-vdW-DF2, all of them were too strong. RPBE's error is mostly that of NH₃ and two alkanes, which it binds too weakly or not at all. In rev-vdW-DF2, 7 differences between them of over 0.2 eV (0.61 on average) were 25% off, and 100% had the right sign. So rev-vdW-DF2 missed our pass mark (0.2 eV and 25%, with differences under 50% off and 85% right in sign). Trends between faces are barely tested. No measured case had a halogen, a precursor or a large ligand, or was on Mo or a compound.", "That check is of clean faces. Among spectators only two values were checked, water's binding among O on Ru and CO's barrier to burning among O on Rh (with 0.44 of a layer, against the measured 0.5), and the mean absolute error was 0.18 eV (20% of the mean size) in rev-vdW-DF2, 0.33 (37%) in r²SCAN+rVV10, 0.18 (21%) in optB88-vdW and 0.27 (30%) in RPBE. These are too few for a pass.", "A lower arrangement may exist. A fragment that is no step's reactant has seldom had such a start.", "Of 161 random states and tops on covered faces, a search twice as long from another seed found one lower by over 0.1 eV for 29 (18%), by 1.12 eV at most, and only a higher one for 25. It found one for 1 of the 2 that had none.", "In 14 random cases with no spin in the narrower cells, VASP's r²SCAN+rVV10 gave the saddles' heights over their two ends within 0.008 eV of this program's on average (1.0% of their mean size), and 0.04 eV at worst."], "search": "The learned potential PET-MAD relaxed 62 starts, and then 32 changes to the lowest. Some were set aside, as it broke up (15 starts); one of the slab's atoms left its site (3 starts). Another learned potential relaxed the lowest again. DFT relaxed 3 of the proposed structures.", "reaction": "2 HI(g) + SiH4(g) → SiHI2* + 2.5 H2(g)", "its_energy_eV": {"covered": {"rev-vdW-DF2": -1.96, "r²SCAN+rVV10": -2.07, "optB88-vdW": -1.97, "RPBE": 0.05, "range": "2.12 eV, 140% of their mean size (0.11 eV without RPBE)", "signs": "differ, but only by RPBE's"}, "clean": {"rev-vdW-DF2": -2.64, "r²SCAN+rVV10": -2.62, "optB88-vdW": -2.62, "RPBE": -1.5}}, "rise_from_the_clean_face_eV": {"rev-vdW-DF2": 0.68, "r²SCAN+rVV10": 0.55, "optB88-vdW": 0.64, "RPBE": 1.55, "range": "1.00 eV, 117% of their mean size (0.13 eV without RPBE)", "signs": "agree"}, "in_rev-vdW-DF2": {"bonded": "I to 1 Nb and 1 Si; Si to 2 Nb and 1 Si; H to 2 Nb", "bonded_on_the_clean_face": "Si to 1 Nb; I to 1 Nb and 1 Si", "bonds_to_the_slab_Å": {"I1–Si(s)": [2.59], "I1–Nb(s)": [3.01], "Si2–Si(s)": [2.38], "Si2–Nb(s)": [2.51, 3.21], "H3–Nb(s)": [2.0, 2.07]}, "own_bonds_Å": {"Si2–H3": 1.76, "Si2–I4": 2.59}, "bader_charge_e": -0.94, "bader_charges_e": {"I1": -0.42, "Si2": 0.45, "H3": -0.52, "I4": -0.45}, "work_function_eV": {"the_layer_alone": 3.46, "with_it": 3.85}, "wavenumbers_cm-1": "39 65 68 72 80 117 147 296 325 827 942 1068", "to_the_nearest_spectators_Å": ["I4–H(l) 2.74", "I1–H(l) 2.82", "I4–H(l) 3.05"], "structure_Å": "I1 0.00 0.00 1.69; Si2 -1.42 2.63 0.50; H3 -1.42 4.11 -0.46; I4 -0.93 3.61 2.85; Nb(s) 1.41 0.16 -0.97; Si(s) -1.01 -1.10 -0.43; Nb(s) -3.03 4.24 -1.77; Nb(s) 0.03 3.17 -1.47; Si(s) -3.47 1.78 -0.34; H(l) -3.53 4.35 3.26; H(l) 2.69 -0.28 2.51; H(l) 2.04 4.22 2.50"}, "doubts": ["Some of these results are doubtful; see the notes after them."], "notes_on_the_results": {"doubts": ["SiHI2*, with the layer, moves an atom of the slab by about 1.12 Å, so it doesn't simply lie on the face as that was cut.", "SiHI2* is 0.46 eV higher in rev-vdW-DF2 in the lowest pose found with no bond past the usual limit.", "In rev-vdW-DF2 1 of 3 starts of SiHI2* didn't stay as they were. The lowest of those became SiI2* + H*, 0.30 eV above the given state, which may be short-lived.", "In rev-vdW-DF2 2 of 5 starts of SiHI2* on the clean face didn't stay as they were. The lowest of those became SiHI* + I*, 0.64 eV below the given state, which may be short-lived."]}, "run_times": ["a search for a fragment's layers with the learned potential PET-MAD (195 atoms): 8,173 s on 16 vCPUs (AMD EPYC).", "anneals by molecular dynamics, and relaxations with a learned potential, and not DFT (141 atoms): 118 s on one shared H100.", "relaxations with a learned potential, and not DFT, 2 runs (141 to 145 atoms): 2 to 6 s each on one shared H100.", "rev-vdW-DF2 relaxation of a slab in our DFT code, 8 runs (141 to 145 atoms): 140 to 389 s each on 16 vCPUs (AMD EPYC, Intel Xeon).", "rev-vdW-DF2 single point on a slab in our DFT code, with a search for lower electronic states, 3 runs (141 to 145 atoms): 25 to 431 s each on 16 vCPUs (AMD EPYC, Intel Xeon).", "a search for a fragment's poses with the learned potential PET-MAD (91 atoms): 613 s on 16 vCPUs (AMD EPYC).", "a search for a fragment's poses among spectators with the learned potential PET-MAD (145 atoms): 1,018 s on 16 vCPUs (Intel Xeon).", "r²SCAN+rVV10 single point on a slab in our DFT code, with a search for lower electronic states, 2 runs (141 to 145 atoms): 190 to 207 s each on 16 vCPUs (AMD EPYC).", "optB88-vdW single point on a slab in our DFT code, with a search for lower electronic states, 2 runs (141 to 145 atoms): 66 to 76 s each on 16 vCPUs (AMD EPYC).", "RPBE single point on a slab in our DFT code, with a search for lower electronic states, 2 runs (141 to 145 atoms): 77 to 117 s each on 16 vCPUs (AMD EPYC, Intel Xeon).", "rev-vdW-DF2 force constants of an adsorbate by finite differences in our DFT code (145 atoms): 1,223 s on 16 vCPUs (Intel Xeon)."]}